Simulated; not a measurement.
{"formula": "(NH4)2Mn(SO4)F3", "space_group": "P2_1/c", "property": "magnetic ordering temperature, exchange couplings and magnons", "method": {"name": "r²SCAN+U+rVV10 (U = 1.7 eV on Mn) fit to collinear orders' energies, with a classical Monte Carlo", "program": "The DFT code and UppASD 6.0.2", "known_error": "On oxides and fluorides with a U it was mostly too low, and came within a quarter of the measured ordering temperature for 7 of 9 in our first test but only 1 of 11 in a second, where it gave 0.1 to 2 times the measured one, and it was far too high for a ferromagnetic iodide."}, "notes": ["These values belong to the calculated collinear order, which may well not be the real one, and another order would have others.", "The couplings are from the energies of collinear orders, with the relaxed crystal held. 10 runs were made, in cells of up to 152 atoms. The k-meshes have 8 to 12 points.", "The Curie–Weiss temperature is much rougher than an ordering temperature, and can have the wrong sign where couplings compete.", "A coupling's neighbours are the number of such pairs that an atom of its first site has, on average.", "With the same couplings, quantum spins S would have mean-field and Curie–Weiss temperatures (S + 1)/S times as large as these classical ones.", "With a U the couplings and magnons may still be too strong. Classical spins order too low, which can hide that in the temperature.", "An element's sites are numbered as they come in the structure.", "The remaining notes are on the crystal's structure and ground state.", "In our tests on oxides, the gap in r²SCAN with a U missed measured ones by 0.5 eV on average, and was about as often too wide as too narrow.", "r²SCAN+U+rVV10 can choose the wrong magnetic order, or give one to a crystal that really has none."], "caution": "Some of these results are doubtful; see the notes after them.", "structure": {"cell": {"a": 7.345, "b": 11.012, "c": 8.724, "beta": 91.79}, "sites": [["N", "4e", 0.1821, 0.1849, 0.329], ["N", "4e", 0.3103, 0.6837, 0.8262], ["H", "4e", 0.052, 0.1541, 0.3479], ["H", "4e", 0.1773, 0.2229, 0.8126], ["H", "4e", 0.236, 0.6614, 0.9201], ["H", "4e", 0.2292, 0.1416, 0.2344], ["H", "4e", 0.2552, 0.6455, 0.7288], ["H", "4e", 0.2623, 0.165, 0.4242], ["H", "4e", 0.3176, 0.7763, 0.816], ["H", "4e", 0.4408, 0.6504, 0.843], ["Mn", "2a", 0, 0, 0], ["Mn", "2b", 0.5, 0, 0], ["S", "4e", 0.2503, 0.4996, 0.1954], ["O", "4e", 0.1107, 0.0606, 0.7901], ["O", "4e", 0.1659, 0.5957, 0.1017], ["O", "4e", 0.3408, 0.0922, 0.6037], ["O", "4e", 0.3893, 0.5601, 0.3018], ["F", "4e", 0.0334, 0.6576, 0.4516], ["F", "4e", 0.2425, 0.0039, 0.1021], ["F", "4e", 0.4728, 0.1569, 0.9429]], "relaxed_in": "r²SCAN+U+rVV10 (U = 1.7 eV on Mn)", "starting_structure": "a measured one from the Crystallography Open Database"}, "values": {"neel_temperature_K": null, "mean_field_temperature_K": 32, "curie_weiss_temperature_K": -32, "model_keeps_the_order": true, "magnon_bandwidth_meV": 4.1, "fastest_magnon_speed_km_per_s": 2.3, "mean_spins_with_what_they_induce_μB": {"Mn1": 4.0, "Mn2": 4.0}, "chief_couplings": [{"pair": "Mn1–Mn2", "distance_Å": 3.67, "neighbours": 2, "spins": "opposed", "J_meV": -4.14}, {"pair": "Mn2–Mn2", "distance_Å": 7.34, "neighbours": 2, "spins": "parallel", "J_meV": 0.0}]}, "ground_state": {"method": "r²SCAN+U+rVV10", "program": "dft", "energy_above_hull_meV_per_atom": 1, "magnetic_order": "antiferromagnetic"}, "notes_on_the_results": {"notes": ["They are fitted to E = −Σ J e·e over pairs of unit vectors, so a positive J favours parallel spins. There are 5 couplings, out to 7.3 Å, which take in those of longer bonds. Of the couplings, 3 are too small to tell from none, and taken as none. The fit misses the energies by 0.00 meV per spin, where those energies span 8.3 meV per spin.", "All of one atom's couplings add up to: Mn1 +8.28, Mn2 +8.27 meV. In such a sum each counts as positive where it favours this order. In the model, parallel spins lie 8.3 meV per spin above this order, with the structure held.", "In the model this order is stable against every small turn, so no spiral, canting or other order lies lower.", "In a classical Monte Carlo (UppASD) it orders at 0.89 K, against 32 K in mean field. Its couplings of over a twentieth of the strongest join the spins only into chains. The Monte Carlo's figure then rests on what little holds the order together, and on the shape of the sample that was simulated, so it isn't given as a value. Whether and where the real crystal orders would also depend on quantum fluctuations and on the anisotropy, which is left out.", "The magnons are from linear spin-wave theory without anisotropy. The long waves' speed in the slowest direction couldn't be settled."]}, "run_times": {"this_property": ["r²SCAN+U+rVV10 single point, 10 runs (spin-polarised): from 18 s (76 atoms, 12 k-points) to 50 s (152 atoms, 8 k-points) on 16 vCPUs (AMD EPYC), summing to 5.7 min.", "UppASD, classical Heisenberg Monte Carlo temperature scan with the model's ground state and spin waves (4 spins and 6 couplings per cell, supercells of some thousands of spins): 19 s on 16 vCPUs (Intel Xeon).", "Together these used 96 vCPU-minutes."]}}